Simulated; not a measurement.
{"formula": "Rb4Pu3HfSe8", "space_group": "R-3m", "property": "Bader charges", "method": {"name": "r²SCAN+rVV10, with Bader's analysis of the density", "program": "our DFT code", "known_error": "In our tests on over 100 crystals, our DFT code's and VASP's mean charges of an element differed by 0.01 e in the median, and by about 0.3 e at most, in perchlorates, where our DFT code's match a calculation with all the electrons."}, "notes": ["A Bader charge is not an oxidation state: in a salt it's usually smaller, and in an alloy it also counts how the atoms share the space.", "Our own script averages the atoms' charges, and gives any maximum of the density on a bond between two like atoms of a non-metal or metalloid to those atoms.", "Electrons between the atoms, as in an electride, count as an atom's unless the density has a maximum there.", "The values leave out spin–orbit coupling.", "The remaining notes are on the crystal's structure and ground state.", "A partly filled 5f shell has several states in r²SCAN, and a calculation can end in one that is up to 0.1 eV per atom above the lowest, with another gap and another ranking of the magnetic orders. In our tests, r²SCAN's volumes for metals with moments on plutonium ran from 6% too small to 10% too large.", "The ground state's moments on plutonium are the spins alone, without the orbital moments that spin–orbit coupling brings. The real moments on plutonium, and their order, may be quite different, and in many such metals they vanish.", "r²SCAN+rVV10 can give a metal moments that are too large, or that the real one lacks, and can choose the wrong order."], "caution": "The crystal's structure or ground state is in some doubt; see the notes after the results.", "values": {"mean_charges_e": {"Rb": 0.78, "Pu": 1.65, "Hf": 2.11, "Se": -1.27}, "mean_basin_volumes_Å3": {"Rb": 28.4, "Pu": 22.4, "Hf": 14.1, "Se": 36.8}}, "structure": {"cell": {"a": 8.476, "c": 23.579}, "sites": [["Rb", "3a", 0, 0, 0], ["Rb", "9e", 0.5, 0, 0], ["Pu", "9d", 0.5, 0, 0.5], ["Hf", "3b", 0, 0, 0.5], ["Se", "6c", 0, 0, 0.235], ["Se", "18h", 0.1543, 0.8457, 0.5646]], "relaxed_in": "r²SCAN+rVV10", "starting_structure": "a calculated one from the Alexandria database"}, "ground_state": {"method": "r²SCAN+rVV10", "program": "our DFT code", "energy_above_hull_meV_per_atom": 10, "magnetic_order": "ferromagnetic", "kind_of_order_is_decided_in_this_method": false}, "notes_on_the_results": {"notes": ["The remaining notes are on the crystal's structure and ground state.", "The magnetic order is undecided, since the lowest states are too close to rank with confidence.", "The ground state's Fermi level lies about 0.2 eV above a gap of about 0.3 eV, with 1 electron between them for every 16 atoms. DFT can miss strong correlation in the 5f bands of plutonium, so the real states at the Fermi level may be quite different.", "Spin–orbit coupling takes the ground state's density of states at the Fermi level from 0.52 to 0.85 per eV per atom. So large a change may come from a sharp peak, and is then unreliable."]}, "run_times": {"this_property": ["Our DFT code, r²SCAN+rVV10 single point with Bader charges (16 atoms, 8×8×8 k-mesh, spin-polarised): 4.9 min on 16 vCPUs (Intel Xeon)."]}}